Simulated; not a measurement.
{"formula": "Sr2PdPt4Ge3", "space_group": "P-4m2", "property": "optical response and colour of a metal", "method": {"name": "r²SCAN", "program": "dft", "known_error": "In our tests on 21 metals, its reflectance near 633 nm missed the measured one by 4 percentage points in the median, but by 19 to 28 in copper, TiN and AuAl₂, and in an earlier test by 38 in VN."}, "notes": ["The spectrum is that of independent particles, without local fields or spin–orbit coupling. The free electrons' damping isn't calculated, but taken as 0.1 eV. The transitions between bands are smeared by 0.1 eV, and their lifetimes, which would smooth peaks and dips, are left out.", "A reflectance is a flat surface's at normal incidence, and the colour is that of its mirror reflection in daylight. They and ε are means over polarisations. The film is free-standing and has that mean ε, and the sunlight is AM1.5G. The sphere is far smaller than the wavelength, and a value for a range is a mean over photon energy.", "The lowest plasmon is taken as the first energy at which ε₁ rises through zero with an ε₂ under 2, or under 5 if that zero is sharp. The strongest peak of energy loss can lie far higher. Over 8 eV ε₁ often grazes zero, so the plasmon can be many eV wide, and another zero could have counted. Its energy hasn't been tested against measurement."], "values": {"unscreened_plasma_energy_of_free_electrons_eV": 4.3, "least_unscreened_plasma_energy_over_polarisations_eV": 3.16, "polarisation_of_plasmon_and_onset": "across c", "lowest_plasmon_eV": 13.98, "interband_onset_eV": null, "reflectance_percent": {"450 nm": 44, "550 nm": 55, "633 nm": 54, "650 nm": 55}, "permittivity_at_633_nm": {"ε1": -3.8, "ε2": 14}, "interband_ε2": {"0.5 eV": 80, "0.75 eV": 37, "1 eV": 23, "1.25 eV": 22, "1.5 eV": 19, "2 eV": 14, "3 eV": 8.9, "5 eV": 5.6}, "plasmonic_quality_−ε1/ε2_at_633_nm": 0.27, "colour_CIELAB": {"L*": 78, "a*": -2, "b*": 9, "C*": 10}, "sunlight_absorbed_by_an_opaque_piece_percent": 40, "daylight_through_a_10_nm_film_percent": 33, "width_of_hyperbolic_range_eV": 0.0, "absorption_of_a_small_sphere_in_water_um2_per_um3": {"400 to 700 nm": 24, "700 to 1350 nm": 6.7}, "mean_interband_ε2_from_800_to_2500_nm": 32}, "structure": {"cell": {"a": 4.351, "c": 10.413}, "sites": [["Sr", "2g", 0, 0.5, 0.2437], ["Pd", "1a", 0, 0, 0], ["Pt", "1c", 0.5, 0.5, 0.5], ["Pt", "1d", 0, 0, 0.5], ["Pt", "2g", 0, 0.5, 0.8574], ["Ge", "1b", 0.5, 0.5, 0], ["Ge", "2g", 0, 0.5, 0.6241]], "relaxed_in": "r²SCAN", "starting_structure": "a calculated one from the Alexandria database"}, "ground_state": {"method": "r²SCAN", "program": "dft", "energy_above_hull_meV_per_atom": 53, "magnetic_order": "none"}, "notes_on_the_results": {"notes": ["The free electrons' plasma energy is 4.30 eV (4.8 across c and 3.2 along c). The plasmon is given for light polarised across c, where the crystal conducts best. That polarisation's ε₁ first rises through zero at 2.59 eV, but with an ε₂ of 7.7 that is too damped to count as a plasmon. The lowest zero that is sharp, or has little loss, is the plasmon at 13.98 eV.", "For light polarised across c, the ε₂ of the transitions between bands is already over 1 at 0.3 eV, the lowest energy that is looked at, so no onset is given. A clear window, in which it stays under 1 just above the plasmon, is looked for only where the plasmon lies under 5 eV.", "At 633 nm, depending on the polarisation, it reflects 52% across c and 57% along c, a contrast of 5 points.", "The absorption of a small sphere of it in water has no strong, clear peak between 0.5 and 5 eV, but rises to 62 μm² per μm³ by 5 eV. The sphere's plasmon needs ε₁ near −3.5 and a small ε₂.", "From 6.36 eV to 7.61 eV, ε₁ is negative for one polarisation and positive for another, and that is the widest of several such stretches. But to count as hyperbolic it has to be larger in size than ε₂ in both, and no such range is 0.05 eV wide. Within that stretch it comes nearest at 6.84 eV, where ε is 0.65 + 4.7i across c and −0.82 + 4.9i along c."]}, "run_times": {"this_property": ["r²SCAN single point with independent-particle optics (10 atoms, 294 k-points, 147-point k-mesh for the optics, 172 bands, k·p interpolation between the k-points): 1.9 min on 4 vCPUs (AMD EPYC)."]}}